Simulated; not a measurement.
{"formula": "Sr4Ta2O9", "space_group": "P6_3/m", "property": "point defect", "of": {"defect": "La on Sr's site", "site": ["Sr", "2b", 0, 0, 0]}, "method": {"name": "HSE06 supercell at one k-point, with the atoms held where r²SCAN left them after a search in PBEsol, and corrected for its size", "program": "VASP 6.6.1, with our DFT code for the band gap and the permittivities, and pydefect 0.10.1 for the correction"}, "notes": ["Charges from +1 to −1 were calculated, in a supercell of 90 atoms whose images lie 10.2 Å apart. There, at one mean-value k-point, away from Γ, VASP relaxed twelve defect structures with PBEsol, and then, with r²SCAN, the best at each charge that the defect held. A relaxation stops, often at its first step in the second functional, once it is predicted to gain under 4 meV more in the first or 8 meV in the second, and that gain is counted. One that runs out of steps may have up to 50 meV left. The size correction (after Kumagai and Oba) uses a static permittivity of 15 to 24 by axis. Of three sites it is on the one that is lowest at a charge of +1, by 0.37 and 0.37 eV in PBEsol. Its other charges were started only there, and on another site its levels may differ.", "Where La has a partly filled d or f shell, its levels are less sure, since its structures and spins come from semilocal functionals, and a hybrid too can misplace such a shell.", "Only the nearest neighbours are listed, so longer bonds may be left out.", "In such a compound of Ta, HSE06's gap may be too wide as well as too narrow, and the levels' depths err with it.", "The remaining notes are on the crystal's structure and ground state.", "In a wide-gap oxide of Ti, V, Nb, Ta, Mo or W, the gap in r²SCAN is typically 0 to 15% below the measured edge of absorption, by our tests."], "caution": "Some of these results are doubtful; see the notes after them.", "values": {"host_band_gap_eV": 5.89, "stable_charges": null, "transition_levels": [{"charges": "+1/0", "above_valence_band_eV": null, "below_conduction_band_eV": null}, {"charges": "0/-1", "above_valence_band_eV": null, "below_conduction_band_eV": null}]}, "structure": {"cell": {"a": 5.885, "c": 15.69}, "sites": [["Sr", "2a", 0, 0, 0.25], ["Sr", "2b", 0, 0, 0], ["Sr", "4f", "1/3", "2/3", 0.1375], ["Ta", "4f", "1/3", "2/3", 0.6548], ["O", "6h", 0.4495, 0.04, 0.25], ["O", "12i", 0.0823, 0.3506, 0.6029]], "relaxed_in": "r²SCAN", "starting_structure": "a calculated one from the Alexandria database"}, "ground_state": {"method": "r²SCAN", "program": "our DFT code", "energy_above_hull_meV_per_atom": 7, "magnetic_order": "none"}, "notes_on_the_results": {"notes": ["VASP then ran HSE06 on four of the defect's structures and on the perfect cell, with the atoms held. Those are the states that were stable in r²SCAN or might become so, with any other spin that lay lowest in PBEsol but that neither of the two could hold, and the hybrid hasn't tested any other charge. The valence-band top is the perfect cell's highest level, moved by r²SCAN's step from its k-point to the true top, and the gap of 5.9 eV is HSE06's by our DFT code. These values leave out spin–orbit coupling, which narrows the ground state's gap by 0.03 eV.", "As the Fermi level rises through the gap, the defect's charge seems to go from +1 to 0, then −1. (+1/0) isn't settled: at a charge of 0, the study in r²SCAN, with self-interaction taken out, traps its electron, and the hybrid binds it less than that study does, and by under 0.6 eV if at all, on a structure from that study. Whatever that state's energy, the charges +1 and −1 cross 5.34 eV above the valence-band top and 0.55 eV below the conduction-band bottom, so the donor level is at least that deep. (0/−1) isn't settled: at a charge of 0, the study in r²SCAN, with self-interaction taken out, traps its electron, and the hybrid binds it less than that study does, and by under 0.6 eV if at all, on a structure from that study. The charge of −1 may not be stable at all, since the state at a charge of 0 may lie lower.", "Counting from the valence-band top, the study from r²SCAN's energies, in the same gap, has (+1/0) at 4.78 eV; (0/−1) unsettled at 5.81 eV. That study's energy at a charge of 0 isn't plain r²SCAN's, whose self-interaction tends to spread a carrier. The trapped electron's energy is taken from its orbital, as calculated in the same structure without that carrier.", "At a charge of +1, it has 6 O at 2.40 Å, where Sr had 6 O at 2.47 Å. At a charge of −1, it has 6 O at 2.27 to 2.52 Å, where Sr had 6 O at 2.47 Å.", "With self-interaction taken out, the study in r²SCAN traps an electron 1.11 eV from the conduction-band bottom, at a charge of 0. Methods can differ by half an eV or more on such a carrier, even on one structure.", "These further numbers aren't settled. A state at a charge of 0 isn't counted, since a carrier is bound less than in r²SCAN with its self-interaction taken out. If it is counted, then by HSE06's own states, at +1, 0 and −1, (+1/0) lies 0.58 eV below the conduction-band bottom, and (0/−1) lies 0.52 eV below the conduction-band bottom.", "The remaining notes are on the crystal's structure and ground state.", "The crystal lies 7 meV per atom above another structure of this formula, one from Alexandria in space group P2_1/c."], "on_the_method": {"known_error": "Twenty donors' levels were 0.13 eV from measured ones on average, but the eight deeper than 0.1 eV were 0.3 off and the worst 1.2."}}, "run_times": {"this_property": ["Our DFT code, HSE06 single point with band energies (30 atoms, 32 k-points, bands at 2 k-points): 2.7 min on 16 vCPUs (AMD EPYC).", "Our DFT code, r²SCAN single point with band energies (30 atoms, 50 k-points, bands at 4 k-points): 17 s on 4 vCPUs (AMD EPYC).", "Our DFT code, r²SCAN DFPT Γ-point phonons, permittivity and Born charges with their ground state (30 atoms, 32 k-points, further k-points of its own for the field's response): 62 s on 16 vCPUs (AMD EPYC).", "pydefect, finite-size charge corrections, 17 runs: 2 to 5 s each on 4 vCPUs, summing to 43 s.", "Its runs, timed or not, include those on the perfect crystal, and the semilocal search for the defect's structures."]}}